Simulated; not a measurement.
{"formula": "BaPt2Ge", "space_group": "Pmmn", "property": "orbital make-up of the electronic states", "method": {"name": "r²SCAN, with Löwdin's projections of the states", "program": "our DFT code", "known_error": "In our tests on 61 crystals, our DFT code and VASP agreed within 0.05 eV on a centre and 1 point on a share nine times in ten, but another choice of orbitals often changes a share by 10 to 60% of itself, and typically moves a centre by 0.1 eV, or by 0.3 for an early metal's d and 0.7 for a metal's p."}, "notes": ["Our DFT code projects the states on free atoms' orbitals, made orthogonal by Löwdin's method, and our own script averages over energy, so counts and shares are approximate.", "A shell's centre is the mean energy of the middle 80% of its filled states, over all its element's atoms, and its marks are the means around their 10% and 90% points. Its count includes its share of the bonds, so a formally empty shell has one too.", "Energies are from the Fermi level, and states are counted down to −12 eV, or −17 for Ba 5p, Ge 4s and Ge 4p. A shell may have gaps between its marks, so its centre is a mean and needn't be a level. Weight in a distant band can pull a mark far out, and the centre too.", "Densities of states are of both spins, and are converged to about 5%, except beside narrow peaks and in dips. Those at the Fermi level are averaged over about 0.1 eV, so beside a steep edge they take in its tail.", "The rest of the states lies in shells that aren't named, such as most elements' outer s, or in no orbital, as between the atoms. Most metals' empty p shells aren't projected on, so their neighbours' counts and shares take in part of that weight.", "The empty d shell of Ba is projected on for the shares, and not for the counts.", "The d shell of Ba is wide enough to take in part of the neighbours' states, so its weight at the Fermi level can be too high.", "These states are calculated without spin–orbit coupling, which would split Ba 5p and Pt 5d."], "structure": {"origin_choice": 2, "cell": {"a": 4.393, "b": 7.028, "c": 6.158}, "sites": [["Ba", "2a", 0.25, 0.25, 0.1264], ["Pt", "4e", 0.25, 0.0563, 0.6176], ["Ge", "2b", 0.25, 0.75, 0.391]], "relaxed_in": "r²SCAN", "starting_structure": "a calculated one from the Alexandria database"}, "values": {"filled_shells": {"Ba 5p": {"electrons_per_atom": 6.0, "centre_eV": -13.91, "lower_mark_eV": -14.1, "upper_mark_eV": -13.5}, "Pt 5d": {"electrons_per_atom": 9.2, "centre_eV": -3.48, "lower_mark_eV": -5.6, "upper_mark_eV": -1.8}, "Ge 4s": {"electrons_per_atom": 1.5, "centre_eV": -9.43, "lower_mark_eV": -10.8, "upper_mark_eV": -2.9}, "Ge 4p": {"electrons_per_atom": 3.1, "centre_eV": -3.93, "lower_mark_eV": -6.7, "upper_mark_eV": -0.9}}, "states_at_the_fermi_level_per_eV_per_atom": 0.35, "mean_states_per_eV_per_atom_in_ranges_from_the_fermi_level": {"−1.5 to 0 eV": 0.37, "−0.3 to 0 eV": 0.31, "0 to 0.3 eV": 0.4, "0 to 1.5 eV": 0.58}, "shares_at_the_fermi_level_percent": {"Pt 5d": 29, "Ba 5d": 25, "Ge 4p": 20, "Ge 4s": 3, "the rest": 23}, "states_at_the_fermi_level_per_eV_per_atom_of_its_element": {"Ba 5d": 0.34, "Pt 5d": 0.2, "Ge 4s": 0.047, "Ge 4p": 0.27}}, "ground_state": {"method": "r²SCAN", "program": "our DFT code", "energy_above_hull_meV_per_atom": 70, "magnetic_order": "none"}, "notes_on_the_results": {"notes": ["Within 1.5 eV of the Fermi level the density of states, per eV and atom and averaged over about 0.1 eV, is highest (0.73) at −1.45 eV. Within 1.5 eV of the Fermi level it is lowest (0.25) at −0.45 eV.", "The remaining notes are on the crystal's structure and ground state.", "Another structure of this formula, one from OQMD in space group Pnma, lies 60 meV per atom below the crystal."]}, "run_times": {"this_property": ["Our DFT code, r²SCAN single point with density of states, 2 runs (8 atoms, 240 k-points, 1,650-point k-mesh for the density of states): 16 to 29 s each on 16 vCPUs.", "Of these, the runs added for the analysis of the shells (methods run: r²SCAN) used 7.7 vCPU-minutes.", "Of these, the runs added for the analysis of the Fermi level (methods run: r²SCAN) used 4.3 vCPU-minutes.", "A calculation may also rest on runs that weren't added for it."]}}